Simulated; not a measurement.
{"formula": "TiCo4Cu", "space_group": "F-43m", "property": "magnetic ground state among collinear orders", "method": {"name": "r²SCAN", "program": "dft", "known_error": "On metals of V to Ni other than oxides and halides in our tests, it told rightly whether a magnet has a net moment or is an antiferromagnet in 82 of 96, made strong magnets' net moments 14% too large on average, and gave moments to 13 of 22 that have no magnetic order. Its competing phases and elements may have used any of our builds. Put on one zero, their energies agreed within 0.13 meV per atom in nine of ten, but about one magnetic run in fifty ended in another state."}, "notes": ["The moments are spins alone, and a site's is that within a sphere whose radius is about 0.4 of its atom's shortest bond.", "Moments that are too large can reverse the polarisation's sign, as they do in iron.", "r²SCAN puts the magnetic metals Cr, Fe and Co too low in energy beside many of their compounds, so one that has been made can seem unstable, most of all where that element is among its competing phases.", "In our tests r²SCAN made most magnetic metals' net moments too large, a few by over half. A weak moment can be several times too large, and even a large one may not be real."], "caution": "Some of these results are doubtful; see the notes after them.", "values": {"magnetic_order": "ferrimagnetic", "kind_of_order_is_decided_in_this_method": true, "net_moment_μB_per_formula_unit": 5.55, "magnetisation_T": 0.9, "site_moments_μB": {"Ti": -0.81, "Co": 1.77}, "spin_polarisation_at_fermi_level_percent": -54, "list_of_orders": [{"order": "the ground state's order (spins opposed in none of the Co–Co pairs at 2.33 Å and all of the Co–Ti pairs at 2.74 Å)", "energy_meV_per_magnetic_atom": 0}, {"order": "spins opposed in 1/4 of the Co–Co pairs at 2.33 Å and 3/4 of the Co–Ti pairs at 2.74 Å (0.4 μB on Ti)", "energy_meV_per_magnetic_atom": 107}, {"order": "spins opposed in 1/4 of the Co–Co pairs at 2.33 Å (no moment on Ti)", "energy_meV_per_magnetic_atom": 131}]}, "structure": {"cell": {"a": 6.603}, "sites": [["Ti", "4a", 0, 0, 0], ["Co", "16e", 0.6251, 0.6251, 0.6251], ["Cu", "4c", 0.25, 0.25, 0.25]], "relaxed_in": "r²SCAN", "starting_structure": "a calculated one from the Alexandria database"}, "ground_state": {"method": "r²SCAN", "program": "dft", "energy_above_hull_meV_per_atom": 73}, "notes_on_the_results": {"notes": ["By their coarse meshes of k-points, the list's energies can be several meV off.", "The polarisation is averaged over about 0.1 eV, and is negative since it favours the minority spin.", "This is the lowest state found from 12 collinear starts. The list's distances and energies, per Co, are from rougher runs with fewer k-points, on the structure relaxed from parallel spins. Some spins of a parallel start turned over by themselves, so there is no relaxed parallel state to compare with. The list leaves out further states, from +146 up."]}}